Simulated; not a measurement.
{"formula": "Y6PdSe3S2", "space_group": "C2/m", "property": "Bader charges", "method": {"name": "r²SCAN, with Bader's analysis of the density", "program": "our DFT code", "known_error": "In our tests on over 100 crystals, our DFT code's and VASP's mean charges of an element differed by 0.01 e in the median, and by about 0.3 e at most, in perchlorates, where our DFT code's match a calculation with all the electrons."}, "notes": ["A Bader charge is not an oxidation state: in a salt it's usually smaller, and in an alloy it also counts how the atoms share the space.", "Our own script averages the atoms' charges, and gives any maximum of the density on a bond between two like atoms of a non-metal or metalloid to those atoms.", "Electrons between the atoms, as in an electride, count as an atom's unless the density has a maximum there."], "structure": {"cell": {"a": 17.702, "b": 3.974, "c": 8.148, "beta": 103.7}, "sites": [["Y", "4i", 0.1652, 0, 0.0951], ["Y", "4i", 0.1704, 0, 0.5724], ["Y", "4i", 0.4966, 0, 0.7606], ["Pd", "2a", 0, 0, 0], ["Se", "2c", 0, 0, 0.5], ["Se", "4i", 0.3316, 0, 0.169], ["S", "4i", 0.3311, 0, 0.6633]], "relaxed_in": "r²SCAN", "starting_structure": "a calculated one from the Alexandria database"}, "values": {"mean_charges_e": {"Y": 1.73, "Pd": -2.23, "Se": -1.57, "S": -1.73}, "mean_basin_volumes_Å3": {"Y": 15.8, "Pd": 33.1, "Se": 31.7, "S": 27.7}}, "ground_state": {"method": "r²SCAN", "program": "our DFT code", "energy_above_hull_meV_per_atom": 17, "magnetic_order": "none"}, "run_times": {"this_property": ["Our DFT code, r²SCAN single point with Bader charges (12 atoms, 405 k-points): 19 s on 16 vCPUs (AMD EPYC)."]}}